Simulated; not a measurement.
{"film": "amorphous In–Ga–Zn oxide (In:Ga:Zn = 10:1:1)", "defect": "an oxygen vacancy", "method": "Plane-wave PAW DFT in VASP 6.6.1, with the potentials In_d, Ga_d_GW, Zn, O and H, at 450 eV, in a periodic amorphous cell of about 72 metal atoms, made self-consistent at the one k-point (¼, ¼, ¼). Each run begins with a rough one in PBEsol, which in a charged cell gives a BRMIX warning, as it starts from neutral atoms. Every run is a single point at a structure that r²SCAN relaxed in our DFT code, in a cell that a learned potential had quenched. A defect's structure is a minimum from a search about one site. It needn't be the lowest there, nor its charge the stable one. The cell has one defect for about 100 O, and a uniform background cancels any charge. Its O are matched to the perfect film's by the least movement, which also names any vacant site, and a distance from the defect is from the nearest of that site and its H. r²SCAN and LAK are meta-GGAs, and HSE06 is a screened hybrid. A shift is a core electron's binding energy, as XPS sees it, less its element's mean in the perfect cell. An initial-state shift has no hole, and is that of the depth of r²SCAN's 1s level, for the metals too. A shift with the hole comes from the cost in total energy of taking an electron from one atom's O 1s, In 3d, Ga 2p or Zn 2p shell and out of the cell, while the valence electrons relax, without spin, and the atoms and the other core electrons are held. That cost less the 1s level's depth is set against its mean over eight O, or two atoms of that metal, drawn at random from the perfect cell, and the difference is added to the initial-state shift. A defect's cell is aligned with the perfect one on the levels of the half of the atoms that lie furthest from the defect. The atoms described are any hydroxyl's O, the nearest metal to any H on metal and, where electrons are trapped, the nearby metal or pair of metals whose spheres gain most s electrons in r²SCAN. Beside an H, those must also match the metals that hold the electrons in our DFT code. If that leaves no O or no metal, the most changed one is added, which is that within 4 Å whose 1s level the defect moves most, up or down. In, Ga and Zn count as bonded to O within 2.65, 2.35 and 2.5 Å, and to H within 2.45, 2.2 and 2.25, and H to O within 1.3.", "film's_making": "The film is modelled by 7 cubic, periodic and stoichiometric cells of 177 atoms, with no surface and no hydrogen of their own. A learned potential cooled each from a melt, at 30 K/ps from 1,900 to 700 K, at no pressure. Most compositions were cooled more slowly, but those like this one then tend to crystallise. 1 more of this film's cells was dropped for beginning to crystallise. r²SCAN relaxed the cells to zero pressure, though a cube keeps a shear stress of about 1 GPa, and aged them: it put a vacancy (neutral, and +2) or a proton at each O, or a hydride beside each metal atom, relaxed, undid that and relaxed again, and kept any form that was over 0.04 eV lower with no O–O or metal–metal bond. A wider search can still find lower ones. A sputtered or ALD film isn't made so, and its structure may differ.", "known_errors": "An initial-state shift can have the wrong sign beside a defect: in our first 450 or so defects, r²SCAN's hole added 0.4 to 1.0 eV at a hydroxyl, and took 0.3 to 1.0 eV from a metal with trapped electrons, 0.2 ± 0.1 from a hydride's metal and 0.1 ± 0.2 from an O beside a vacancy. Beside a charged defect that was alone, with no free carriers, the shifts would be roughly 0.2 eV higher for each positive charge and lower for each negative one, which can be 100% of them, and that isn't added. The few drawn atoms leave the zero of the shifts with a hole unsure by about 0.04 eV, or 8% of a shift of 0.5 eV. In five defects' cells, a cutoff of 600 eV or four k-points moved r²SCAN's shifts by at most 0.01 eV, or 2% of their mean size. Between gases, such shifts were within about 5% of those of PySCF with all electrons, though each metal had only two or three gases. No larger cell was tried, and no second code has repeated a film.", "lab_check": "Against hydroxyls' measured O 1s shifts in eight crystalline hydroxides and oxyhydroxides, r²SCAN's were 14% (0.16 eV) off on average, mostly too small, which passes our bar of 25%. LAK's and HSE06's were 12% off. In amorphous InGaZnO₄, ZnGa₂O₄ and ZnAl₂O₄, seven separations of O 1s from a metal's line, less the same in that metal's own oxide, were 92% (0.23 eV) off in r²SCAN, which misses that bar, though the sources themselves scatter by 0.1 to 0.3 eV. The shifts of metal–metal bonds in GaSe and InSe had the right sign and were 33% too small, but are too few for a test. No shift at a vacancy or a hydride was checked.", "series": "XPS shifts: oxygen vacancies in amorphous In–Ga–Zn oxide (In:Ga:Zn = 10:1:1)", "cell": {"name": "cell 4, site 123", "atoms_with_no_defect": "In60 Ga6 Zn6 O105", "side_Å": 13.36, "film's_density_g/cm³": 6.57}, "charge": "0", "metals_about_the_vacant_site_in_the_perfect_film": "In4", "atoms_within_4_Å_of_the_defect_or_described_below,_by_their_numbers_in_this_cell,_xyz_in_Å": "the vacant site: 0.00 0.00 0.00; In 28: -1.65 -1.08 0.04; In 30: -0.83 1.86 0.07; O 124: -1.03 -0.90 -2.02; In 3: 1.18 0.17 2.22; O 92: 1.27 1.97 0.96; O 121: 1.98 -1.51 1.42; In 18: 0.96 -1.53 -2.44; O 106: -1.79 -1.21 2.14; O 75: -0.50 2.35 -2.01; O 110: -0.46 0.99 3.19; Zn 71: -1.37 0.80 -3.00; O 113: -1.21 -3.16 0.37; O 172: 1.59 -2.84 -1.07; O 154: -3.05 1.95 0.34; O 95: 1.93 0.03 -3.40; O 100: -3.80 -1.00 -0.16", "about_this_form": ["In r²SCAN this form's highest filled level lies over the conduction edge or within 0.3 eV of it, so in a larger cell the band may take its electrons."], "atoms": [{"line": "O 1s of atom 124", "is": "the most changed O within 4 Å", "neighbours_(and_how_many_O_each_metal_has)": "Zn at 1.99 Å (4 O), Zn at 2.07 Å (5 O), In at 2.13 Å (4 O), In at 2.16 Å (4 O)", "from_the_defect_Å": 2.43, "in_the_perfect_film": "Zn at 1.98 Å (4 O), Zn at 1.99 Å (5 O), In at 2.13 Å (5 O), In at 2.14 Å (5 O)", "moved_from_there_Å": 0.4, "initial-state_shift_in_r²SCAN_eV": 0.55, "of_which_the_change_from_the_perfect_film_eV": 0.37, "shift_with_the_hole_eV": {"r²SCAN": 0.29, "LAK": 0.22, "HSE06": 0.23}}, {"line": "In 3d of atom 30", "is": "a metal with a share of the trapped electrons", "neighbours": "O at 2.15, 2.17, 2.24 and 2.28 Å; nearest metal In at 3.05 Å", "from_the_defect_Å": 2.03, "in_the_perfect_film": "O at 2.10, 2.12, 2.15, 2.20 and 2.23 Å; nearest metal In at 3.26 Å", "moved_from_there_Å": 0.24, "s_electrons_gained_in_r²SCAN": 0.11, "initial-state_shift_in_r²SCAN_eV": 0.32, "of_which_the_change_from_the_perfect_film_eV": 0.13, "shift_with_the_hole_eV": {"r²SCAN": -0.52, "LAK": -0.56, "HSE06": -0.64}}, {"line": "In 3d of atom 28", "is": "a metal with a share of the trapped electrons", "neighbours": "O at 2.11, 2.15, 2.16 and 2.16 Å; nearest metal In at 3.05 Å", "from_the_defect_Å": 1.97, "in_the_perfect_film": "O at 2.08, 2.11, 2.12, 2.14 and 2.17 Å; nearest metal In at 3.16 Å", "moved_from_there_Å": 0.22, "s_electrons_gained_in_r²SCAN": 0.06, "initial-state_shift_in_r²SCAN_eV": 0.17, "of_which_the_change_from_the_perfect_film_eV": 0.37, "shift_with_the_hole_eV": {"r²SCAN": -0.52, "LAK": -0.6, "HSE06": -0.63}}], "other_atoms_within_4_Å": {"columns": "the atom (and its neighbours), its distance from the defect in Å, its initial-state shift in r²SCAN, and the change in that from the perfect film, in eV", "rows": ["In 3 (5 O) 2.52 0.15 0.12", "O 92 (In4) 2.53 0.30 0.12", "O 121 (In3) 2.87 -0.31 0.17", "In 18 (4 O, was 5 O) 3.04 0.42 0.06", "O 106 (In3) 3.04 -0.42 0.20", "O 75 (In3Zn) 3.14 0.47 -0.06", "O 110 (In3) 3.37 -0.31 0.03", "Zn 71 (4 O) 3.39 0.30 0.02", "O 113 (In3Ga) 3.41 -0.23 -0.01", "O 172 (In3) 3.43 0.17 0.15", "O 154 (In3) 3.64 -0.23 -0.24", "O 95 (In3Zn) 3.91 0.43 0.07", "O 100 (In4) 3.93 0.01 -0.03"]}, "initial-state_shifts_in_r²SCAN_of_the_cell's_104_O": {"mean_change_from_the_perfect_film_of_the_11_within_4_Å_eV": 0.07, "greatest_eV": {"here": 0.83, "at_the_same_sites_in_the_perfect_film": 0.85}, "number_over_+0.8_eV": {"here": 1, "at_the_same_sites_in_the_perfect_film": 1}}, "mean_seconds_for_one_hole_on_16_vCPUs,_with_the_last_two_starting_from_r²SCAN's_orbitals": {"the start in PBEsol": 308, "r²SCAN": 480, "LAK": 596, "HSE06": 2931}, "run_times": ["r²SCAN ground state, with core levels and field gradients, in VASP, 2 runs (176 to 177 atoms): 534 to 661 s each on 16 vCPUs (Intel Xeon).", "single points with a core hole in r²SCAN, then LAK, then HSE06, in VASP, 3 runs (176 atoms): 3,980 to 4,731 s each on 16 vCPUs (AMD EPYC).", "LAK ground state, with core levels and field gradients, in VASP (176 atoms): 669 s on 16 vCPUs (Intel Xeon).", "HSE06 ground state, with core levels and field gradients, in VASP (176 atoms): 2,985 s on 16 vCPUs (Intel Xeon)."]}